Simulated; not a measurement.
{"formula": "C7H3AgN2O6", "space_group": "P2_1/c", "property": "refractive index and optical absorption", "method": {"name": "r²SCAN+rVV10 by independent particles, moved to HSE06's gap, without excitons, local fields, phonons or spin–orbit coupling", "program": "dft", "known_error": "In our tests on 54 crystals with direct gaps over 1.2 eV, it missed the refractive index measured below the gap by 3% on average, while Abbe numbers were about a quarter too high, and absorption near the edge was often only half the measured."}, "notes": ["The onsets share the error of HSE06's gap. In our tests on 80 compounds of Cu or Ag, HSE06 missed the measured gap by 0.35 eV on average, and was usually too narrow.", "Coordinates of k are in the reciprocal axes of the conventional cell.", "The remaining notes are on the crystal's structure and ground state.", "r²SCAN+rVV10 puts Cu's and Ag's filled d levels too high, so such a compound's gap is typically 0.6 to 1.1 eV too narrow, and can close."], "caution": "Some of these results are doubtful; see the notes after them.", "values": {"refractive_index_at_long_wavelengths": 1.93, "electronic_permittivity": 3.71, "refractive_index_at_589_nm": 2.02, "refractive_index_at_589_nm_by_polarisation": {"along b": 1.86, "at 31° from a": 2.01, "at 36° from c": 2.18}, "birefringence_at_long_wavelengths": 0.324, "birefringence_at_589_nm": 0.323, "abbe_number": null, "onset_of_direct_absorption_at_1_per_μm_eV": 2.39, "onset_above_band_gap_eV": 0.04, "onset_of_direct_absorption_at_10_per_μm_eV": 4.15, "direct_absorption_at_589_nm_per_μm": 0, "efficiency_of_an_ideal_solar_cell_0.5_μm_thick_by_direct_absorption_percent": 12.1}, "structure": {"cell": {"a": 5.401, "b": 9.082, "c": 16.032, "beta": 94.17}, "sites": [["Ag", "4e", 0.186, 0.0882, 0.4698], ["C", "4e", 0.2201, 0.5117, 0.6753], ["C", "4e", 0.3108, 0.5434, 0.1411], ["C", "4e", 0.3432, 0.6373, 0.2876], ["C", "4e", 0.3251, 0.0622, 0.111], ["C", "4e", 0.3228, 0.5113, 0.7573], ["C", "4e", 0.4531, 0.5613, 0.2247], ["C", "4e", 0.4565, 0.6376, 0.368], ["O", "4e", 0.0821, 0.1061, 0.9189], ["O", "4e", 0.1081, 0.1543, 0.7877], ["O", "4e", 0.0985, 0.5997, 0.1344], ["O", "4e", 0.1263, 0.7339, 0.9156], ["O", "4e", 0.4129, 0.0312, 0.5866], ["O", "4e", 0.4352, 0.7131, 0.5048], ["N", "4e", -0.0057, 0.5972, 0.6549], ["N", "4e", 0.3313, 0.7113, 0.4344], ["H", "4e", 0.1651, 0.6899, 0.2741], ["H", "4e", 0.2423, 0.0598, 0.0477], ["H", "4e", 0.2322, 0.5688, 0.8057]], "relaxed_in": "r²SCAN+rVV10", "starting_structure": "a measured one from the Crystallography Open Database"}, "ground_state": {"method": "r²SCAN+rVV10", "program": "dft", "energy_above_hull_meV_per_atom": 531, "magnetic_order": "none"}, "notes_on_the_results": {"notes": ["Every transition is moved up by 1.19 eV, which makes the least direct gap 2.35 eV, as in HSE06. That is also its band gap.", "The transition across r²SCAN+rVV10's least direct gap, at the zone-boundary point k = (0.5, 0, 0), is weak: its Kane energy 2|p|²/m is 0.01 eV, as a mean over polarisations. That is summed over the 2 transitions within about 0.03 eV of the lowest. The first transition at that point whose mean Kane energy is 1 eV or more lies 2.23 eV higher.", "Some polarisation reaches 1 per μm at 2.37 eV, and at 3.34 eV all of them do, a spread of 0.97 eV. The first polarisation lies along b and the last at 20° from c, 90° apart. In between, the strongest absorption falls back to 2.0 per μm, at 2.87 eV.", "Up to 9 eV, the mean ε₂, smoothed by 0.1 eV, has peaks of 4.4 at 4.8 eV, 4.5 at 5.8 eV and 2.0 at 7.4 eV.", "The mean index rises by 0.0514 from 656 to 486 nm, for an Abbe number of 19.8, which doesn't count, since the crystal absorbs at or near those wavelengths.", "Sunlight (AM1.5G) offers 8.2 mA/cm² above the band gap of 2.35 eV, of which a film 500 nm thick on a mirror, with no reflection at its front, absorbs 6.4. With only the radiative loss of a perfect absorber with that gap, a film's efficiency would be 12.1%. That is as uncertain as the absorption near the edge.", "The shift exceeds the gap that it corrects, so the strength of the absorption near the edge is uncertain. Local fields would lower the index and the absorption most for light polarised perpendicular to its chains.", "The remaining notes are on the crystal's structure and ground state.", "Its volume ends 8% smaller and its cell's b ends 7% shorter than in the measured structure from which it began. The calculation leaves out thermal and zero-point expansion."]}, "run_times": {"this_property": ["HSE06 single point with band energies (76 atoms, 18 k-points, bands at 6 k-points): 62 s on 32 vCPUs (AMD EPYC).", "r²SCAN+rVV10 single point with independent-particle optics (76 atoms, 30 k-points, 379 bands, k·p interpolation between the k-points): 2.4 min on 16 vCPUs (AMD EPYC).", "r²SCAN+rVV10 single point with independent-particle optics (76 atoms, 30 k-points, 1 k-point for the optics, 91 empty bands): 48 s on 16 vCPUs (AMD EPYC).", "Together these used 84 vCPU-minutes."]}}